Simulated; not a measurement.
{"formula": "Sc5Pd6Ag", "space_group": "Immm", "property": "plasma frequency and Fermi velocity", "method": {"name": "r²SCAN", "program": "The DFT code and BoltzTraP2 26.3.1", "known_error": "In our tests on 28 metals, its plasma frequencies missed the measured ones by 13% in the median and were mostly too high, most of all in the magnets Fe and FeSn, at 1.7 and 2.6 times the measured."}, "notes": ["BoltzTraP2 interpolated the bands from 8736 irreducible k-points. The sums over the Fermi surface are at 300 K, without spin–orbit coupling. The plasma frequency is Drude's, unscreened. All electrons are taken to have one mean free path λ, which isn't calculated. Correlations that make electrons heavier are left out."], "values": {"plasma_frequency_eV": 4.74, "rms_fermi_velocity_1e5_m_per_s": 4.99, "resistivity_times_mean_free_path_1e-16_ohm_m2": 11.6, "lowest_plasma_frequency_eV": 4.54, "highest_plasma_frequency_eV": 4.86, "resistivity_times_mean_free_path_along_best_axis_1e-16_ohm_m2": 11.1, "resistivity_times_mean_free_path_along_worst_axis_1e-16_ohm_m2": 12.3}, "structure": {"cell": {"a": 4.612, "b": 6.62, "c": 13.722}, "sites": [["Sc", "2a", 0, 0, 0], ["Sc", "4i", 0, 0, 0.3481], ["Sc", "4j", 0.5, 0, 0.1719], ["Pd", "4h", 0, 0.275, 0.5], ["Pd", "8l", 0, 0.2379, 0.1727], ["Ag", "2d", 0.5, 0, 0.5]], "relaxed_in": "r²SCAN", "starting_structure": "a calculated one from the Alexandria database"}, "ground_state": {"method": "r²SCAN", "program": "dft", "energy_above_hull_meV_per_atom": 11, "magnetic_order": "none"}, "notes_on_the_results": {"notes": ["The plasma frequency is 4.86 eV along b, 4.81 along a and 4.54 along c, with a root mean square of 4.74. On their own k-mesh, these sums have 0.60 states per eV and atom at the Fermi level.", "The resistivity times λ is 11.1 × 10⁻¹⁶ Ω m² along b, 11.5 along a and 12.3 along c, with a harmonic mean of 11.6."]}, "run_times": {"this_property": ["r²SCAN single point with band energies, 24 runs (12 atoms, 192 k-points): from 12 s (bands at 66 k-points) to 36 s (bands at 874 k-points) on 16 vCPUs (AMD EPYC), summing to 11 min.", "BoltzTraP2, band interpolation and Boltzmann transport, 5 runs (12 atoms, 7 bands): from 3 s (66 irreducible k-points) to 58 s (3,112 irreducible k-points) on 4 vCPUs, summing to 87 s.", "BoltzTraP2, band interpolation and Boltzmann transport (12 atoms, 7 bands, 8,736 irreducible k-points): 4.8 min on 32 vCPUs (AMD EPYC).", "Together these used 5.5 vCPU-hours."]}}